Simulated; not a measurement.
{"formula": "NiTi4(PO4)6", "space_group": "R-3", "property": "band gap and magnetic moments under pressure", "method": {"name": "r²SCAN+U (U = 2.4 eV on Ni and 1.4 eV on Ti), from cells of slightly less and more volume with the shape and atoms relaxed, at 0 K", "program": "dft", "known_error": "In our tests of r²SCAN on nine mostly stiff crystals without moments, the gap's dE/d ln V was on average 1.0 eV from the measured one and its dE/dP 7 meV per GPa, though a soft crystal's error per GPa can be many times that, and those tests say nothing of a magnet's slopes."}, "notes": ["The remaining notes are on the crystal's structure and ground state.", "In our tests on oxides of divalent Mn or Ni, the gap in r²SCAN with a U was mostly too narrow, by up to 1.8 eV.", "r²SCAN+U can choose the wrong magnetic order, or give one to a crystal that really has none."], "caution": "The crystal's structure or ground state is in some doubt; see the notes after the results.", "values": {"gap_slope_with_pressure_meV_per_GPa": 36.0, "gap_slope_with_log_volume_eV": -4.12, "least_direct_gap_slope_with_log_volume_eV": -4.12, "log_moment_slope_with_log_volume": -0.07, "hydrostatic_bulk_modulus_GPa": 114}, "structure": {"cell": {"a": 8.578, "c": 20.483}, "sites": [["Ni", "3a", 0, 0, 0], ["Ti", "6c", 0, 0, 0.1456], ["Ti", "6c", 0, 0, 0.3692], ["P", "18f", 0.0084, 0.2927, 0.7458], ["O", "18f", 0.0072, 0.1901, 0.6859], ["O", "18f", 0.0136, 0.1931, 0.8079], ["O", "18f", 0.0298, 0.8454, 0.9246], ["O", "18f", 0.0189, 0.1958, 0.4196]], "relaxed_in": "r²SCAN+U (U = 2.4 eV on Ni and 1.4 eV on Ti)", "starting_structure": "a calculated one from the Open Quantum Materials Database"}, "ground_state": {"method": "r²SCAN+U", "program": "dft", "energy_above_hull_meV_per_atom": 2, "band_gap_eV": 3.16, "magnetic_order": "ferromagnetic", "kind_of_order_is_decided_in_this_method": false}, "notes_on_the_results": {"notes": ["With 2% less and more volume (steps of 0.02 in ln V), and the shape and atoms relaxed, in the same magnetic order, the pressure changes by +2.38 and −2.20 GPa, which is a bulk modulus of 114 GPa. Each 1% of volume changes a by 0.22% and c by 0.56%.", "The r²SCAN+U gap changes by +83 meV when squeezed and by −82 meV when stretched, so dE/d ln V is −4.12 eV and dE/dP is 36.0 meV per GPa.", "The gap stays direct, so the least direct gap has nearly the same slope.", "The integral of the spin density's size, which is 0.06 μB per atom, changes by +0.14% when squeezed and by −0.14% when stretched, so d ln m/d ln V is −0.07. The net moment doesn't change.", "The remaining notes are on the crystal's structure and ground state.", "The magnetic order is undecided, since the lowest states are too close to rank with confidence. The spins lie 8.4 Å or more apart and hardly couple, so they would be paramagnetic at all but the lowest temperatures."]}, "run_times": {"this_property": ["r²SCAN+U relaxation in a fixed cell, 5 runs (35 atoms, 98 k-points, spin-polarised): from 30 s (2 steps) to 63 s (6 steps) on 16 vCPUs (AMD EPYC), summing to 4.0 min.", "r²SCAN+U single point with band energies, 3 runs (35 atoms, 98 k-points, bands at 30 k-points, spin-polarised): 24 to 27 s each on 16 vCPUs (AMD EPYC), summing to 78 s.", "Together these used 85 vCPU-minutes."]}}